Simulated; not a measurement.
{"formula": "Nb3Mn2Ga3", "space_group": "Immm", "property": "magnetic ground state among collinear orders", "method": {"name": "r²SCAN", "program": "dft", "known_error": "On metals of V to Ni other than oxides and halides in our tests, it told rightly whether a magnet has a net moment or is an antiferromagnet in 82 of 96, made strong magnets' net moments 14% too large on average, and gave moments to 13 of 22 that have no magnetic order. Its competing phases and elements may have used any of our builds. Put on one zero, their energies agreed within 0.13 meV per atom in nine of ten, but about one magnetic run in fifty ended in another state."}, "notes": ["The moments are spins alone, and a site's is that within a sphere whose radius is about 0.4 of its atom's shortest bond.", "A label such as Nb2 counts that element's sites, in the structure's order.", "Plain r²SCAN's moments in the antiferromagnetic metals that we tested were about right where the measured ones are large, but 1 to 2 μB too high where those are about 2 μB or less. Plain r²SCAN also gives moments, small or large, to many metals that have no magnetic order."], "caution": "Some of these results are doubtful; see the notes after them.", "values": {"magnetic_order": "antiferromagnetic", "kind_of_order_is_decided_in_this_method": true, "net_moment_μB_per_formula_unit": 0.0, "site_moments_μB": {"Nb2": [0.4, -0.4], "Mn": [3.43, -3.43]}, "list_of_orders": [{"order": "the ground state's order (spins opposed in none of the Mn–Mn pairs at 2.76 Å, none at 3.78 Å and all at 8.24 Å)", "energy_meV_per_magnetic_atom": -9.1}, {"order": "parallel spins", "energy_meV_per_magnetic_atom": 0}, {"order": "spins opposed in half of the Mn–Mn pairs at 2.76 Å, none at 3.78 Å and none at 8.24 Å", "energy_meV_per_magnetic_atom": 57}, {"order": "spins opposed in half of the Mn–Mn pairs at 2.76 Å, none at 3.78 Å and all at 8.24 Å", "energy_meV_per_magnetic_atom": 61}, {"order": "spins opposed in all of the Mn–Mn pairs at 2.76 Å, none at 3.78 Å and none at 8.24 Å", "energy_meV_per_magnetic_atom": 127}]}, "structure": {"cell": {"a": 3.998, "b": 3.871, "c": 16.321}, "sites": [["Nb", "2a", 0, 0, 0], ["Nb", "4j", 0.5, 0, 0.3715], ["Mn", "4i", 0, 0, 0.2506], ["Ga", "2c", 0.5, 0.5, 0], ["Ga", "4j", 0.5, 0, 0.1341]], "relaxed_in": "r²SCAN", "starting_structure": "a calculated one from the Alexandria database"}, "ground_state": {"method": "r²SCAN", "program": "dft", "energy_above_hull_meV_per_atom": 120}, "notes_on_the_results": {"notes": ["By their coarse meshes of k-points, the list's energies can be several meV off.", "Spins are parallel out to 8.00 Å, and opposed in all of the Mn–Mn pairs at 8.14 Å and in all at 8.18 Å. The spins form alternating (001) layers, 8.2 Å apart.", "This is the lowest state found from 16 collinear starts. The list's distances and energies, per Mn, are from rougher runs with fewer k-points, on the structure relaxed from parallel spins. With the two compared states relaxed and with the full k-points, this state lies 15.5 meV per Mn below parallel spins. The list leaves out further states, from +71 up."]}}